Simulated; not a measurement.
{"subject": "Segregation of As in place of Si to the (011) twin boundary of NiSi (MnP type)", "series": ["Guests in place of Si at the (011) twin boundary of NiSi (MnP type), in which the guest changes", "As in place of Si at the grain boundaries of NiSi (MnP type), in which the boundary changes"], "method": "Plane-wave PAW r²SCAN, at a cutoff of 480 eV, with no spin–orbit coupling, zero-point energy or entropy. The periodic cell has 160 sites and one guest for every 0.66 nm² of the boundary, 8.3 Å from its images. Its size is fixed, and its second boundary, whose atoms are held, is 14.4 Å away. The learned potential PET-MAD proposed forms at the boundary from 20 starts. r²SCAN relaxed 2 of those forms, mostly the likeliest to be lowest. The perfect crystal, in a cell of 96 sites, was searched likewise. Throughout, the perfect crystal included, the guest replaces one Si atom. It may prefer another sort of site, which isn't compared here. A guest beside a vacancy wasn't tried, and a large one may lie lower there. Relaxations ran to 0.015 eV/Å, looser than the program's default, on 6 k-points with a Gaussian smearing of 0.25 eV. Each energy is a single point on 31 k-points, at a smearing of 0.15 eV, with a search for lower electronic states, extrapolated to no smearing. In those the program solves a few k-points and interpolates to the rest, which isn't its default, and the search's trials take a coarser mesh. The other cells' meshes are about as dense. The other methods are such single points on r²SCAN's lowest structures, scaled to their own volume of NiSi: PBEsol (360 eV, lengths × 0.9978) and RPBE (360 eV, lengths × 1.0162). Neighbours are an element's atoms up to 1.25 times as far as its nearest. A segregation energy is a form's energy less that of the guest's lowest form in the perfect crystal, so a negative one means that the boundary binds it. Whether the guest would dissolve or precipitate isn't tested.", "known_errors": "In our tests on 6 cases in conducting compounds, twice the area moved the lowest segregation energy by 0.03 eV on average (3% of the mean size, and at most 0.05 eV), and the change in the work of separation by 0.02 eV on average (2% of the mean size, and at most 0.03 eV). Harder searches on other potentials found a form over 0.05 eV lower, in the bulk or at the boundary, in 1 of 20 random cases, and on the faces in 1 of 20. The wider cells were of NiAl, RuAl and TiN, the searches were in those, ZrN and TaN, and neither had a silicide or an antisite.", "lab_check": "Too few measurements could be compared to pass or fail our segregation energies in conducting compounds. Against the only one, a loosely measured free energy in NiAl, r²SCAN bound the guest too strongly, by 438% of the measured size.", "clean_boundary": {"method": "r²SCAN", "crystal": "MnP type", "disorientation_deg": 62.13, "energy_J_m2": 0.279, "excess_volume_A": 0.04, "work_of_separation_J_m2": 3.16, "roomiest_hole_radius_A": 1.95, "roomiest_hole_radius_in_the_bulk_A": 1.93, "repeat_in_coincidence_cells": 1, "found_by": "A search of 854 trials on interatomic potentials, ranked by the learned PET-MAD, varied the grains' slide, the boundary's number of atoms and its repeat, at the crystal's composition. r²SCAN relaxed the lowest candidates, and this is the lowest of those that ended soundly, or the simplest that ties with it."}, "in_the_perfect_crystal": [{"form": "in place of Si", "r²SCAN": {"site_without_the_guest": {"neighbours": "6 Ni at a mean 2.34 Å and 4 Si at a mean 2.91 Å", "Voronoi_volume_A3": 12.3}, "guest_to_neighbours_A": {"Ni": [2.29, 2.34, 2.35, 2.39, 2.42, 2.42], "Si": [2.71, 2.71, 3.16, 3.21, 3.34, 3.34, 3.35, 3.35, 3.36, 3.36]}, "guest_Voronoi_volume_A3": 12.9, "largest_move_of_the_host_A": 0.05, "guest_Bader_charge_e": -0.16}}], "at_the_boundary": [{"form": "in place of Si, 2.0 Å from the plane", "such_places_per_nm2": 12.05, "r²SCAN": {"site_without_the_guest": {"neighbours": "6 Ni at a mean 2.33 Å and 3 Si at a mean 2.82 Å", "Voronoi_volume_A3": 12.2}, "guest_to_neighbours_A": {"Ni": [2.27, 2.27, 2.35, 2.36, 2.42, 2.6], "Si": [2.7, 2.76, 3.12, 3.3, 3.33, 3.33, 3.33, 3.34, 3.35]}, "guest_Voronoi_volume_A3": 13.0, "largest_move_of_the_host_A": 0.12, "guest_Bader_charge_e": -0.15, "segregation_energy_eV": -0.09}}, {"form": "in place of Si, 0.9 Å from the plane", "such_places_per_nm2": 12.05, "r²SCAN": {"site_without_the_guest": {"neighbours": "6 Ni at a mean 2.34 Å and 3 Si at a mean 2.78 Å", "Voronoi_volume_A3": 12.4}, "guest_to_neighbours_A": {"Ni": [2.34, 2.36, 2.37, 2.38, 2.4, 2.43], "Si": [2.69, 2.72, 3.24, 3.26, 3.32, 3.32, 3.33, 3.34]}, "guest_Voronoi_volume_A3": 13.1, "largest_move_of_the_host_A": 0.12, "guest_Bader_charge_e": -0.17, "segregation_energy_eV": -0.08}}], "lowest_form": {"segregation_energy_eV": {"r²SCAN": -0.09, "PBEsol": -0.06, "RPBE": -0.06}, "agreement": "The methods agree on the sign. In r²SCAN, PBEsol and RPBE the boundary binds the guest. They span 0.03 eV, or 33% of the largest."}, "cohesion": {"method": "The cell is parted at the weakest cut that was found for the clean boundary (others may be as weak) by 13 Å of vacuum, with a dipole correction, and relaxed. The change in the work of separation is the guest's energy on the faces less that in its lowest form at the boundary (Rice and Wang's measure), so a positive one strengthens it and a negative one embrittles it. This is ideal brittle parting, with no plasticity, and it matters only as far as the guest gathers there. r²SCAN relaxed 1 of the potential's forms on the faces.", "lab_check": "Too few measurements could be compared to pass or fail our changes to cohesion in conducting compounds. r²SCAN had the right sign for 0 of 2 guests that mechanical tests find to strengthen NiAl's boundaries, or for 2 of 2 with the guest left where the cut finds it. No other compound was checked.", "with_the_guest_in_its_lowest_form_on_or_just_under_either_face": {"form": "in place of Si, 0.3 Å beyond the outermost plane of a face that ends in Si", "r²SCAN": {"site_without_the_guest": {"neighbours": "4 Ni at a mean 2.29 Å and 1 Si at a mean 2.49 Å"}, "guest_to_neighbours_A": {"Ni": [2.36, 2.42, 2.44, 2.46], "Si": [2.61]}, "largest_move_of_the_host_A": 0.07, "guest_Bader_charge_e": -0.16, "change_in_work_function_eV": 0.06, "segregation_energy_eV": -1.41}, "change_in_work_of_separation_eV_per_guest": {"r²SCAN": -1.32, "PBEsol": -1.26, "RPBE": -1.26}, "at_this_coverage": {"r²SCAN": {"J_m2": -0.32, "percent_of_the_clean_work": -10.1}}, "agreement": "The methods agree on the sign. In r²SCAN, PBEsol and RPBE it lowers the work of separation of the boundary. They span 0.06 eV, or 5% of the largest."}, "with_the_guest_left_where_that_cut_finds_it": "the same form"}, "structure": {"about": "The lowest form at the boundary, relaxed in r²SCAN, in Å, from the guest outwards. The boundary is normal to z.", "cell": [[5.111, 6.496, 0.0], [-5.111, 6.496, 0.0], [0.0, 0.0, 28.746]], "atoms": "As 0.00 0.00 0.00; Ni -1.61 1.38 -0.80; Ni 1.03 -0.39 1.99; Ni -1.52 -1.39 -1.14; Ni 1.09 -1.94 -0.78; Ni 0.99 1.90 -1.13; Ni -1.56 0.22 2.06; Si 1.94 1.59 1.01; Si 1.97 -0.03 -1.93; Si -2.41 -1.70 1.02; Si -0.54 -3.25 -0.01; Si -0.56 3.28 -0.02; Si 0.15 1.58 2.93; Si 0.11 -1.69 -2.87; Si 2.70 -1.70 1.01; Si -0.63 1.59 -2.88; Si -0.64 -1.71 2.93; Si -3.20 1.55 1.00; Si -3.17 -0.04 -1.91; Ni 1.03 -3.02 1.95; Ni -1.53 2.83 1.95; Ni 3.51 1.34 -0.75; Ni -1.57 -0.38 -3.65; Ni 3.62 -1.34 -1.12; Ni 3.58 0.23 1.93; Ni 0.98 0.21 -3.99; Ni 1.02 3.48 1.94; Si 2.01 0.02 3.93; Ni -1.52 -3.65 1.97; Si -2.46 3.23 -1.93; Si -2.47 -3.30 -1.91; Ni -4.09 -0.41 1.95; Ni 1.06 2.87 -3.66; Ni 1.08 4.60 -0.74; Ni 0.99 -4.60 -1.13; Si -3.12 0.02 3.93; Ni -1.48 1.35 4.65; Si -5.07 0.03 -0.01; Ni 3.55 -0.38 -3.66; Ni 0.97 -1.91 4.67; Ni -1.50 -3.05 -3.99; Ni 1.06 -3.63 -3.66; Si 1.93 -1.74 -4.77; Ni -1.57 -1.35 5.03; Ni 1.06 1.90 5.04; Ni -1.49 3.46 -4.01; Si -2.45 1.50 -4.77; Si 0.11 4.81 -2.85; Si -0.66 4.81 2.91; Si 2.66 1.50 -4.77; Si -2.52 -3.23 3.92; Si -2.52 3.27 3.92; Si -0.62 -4.93 -2.85; Si 0.15 -4.94 2.91; Ni -4.13 0.20 -4.00; Si -0.62 -0.13 -5.73; Si 0.09 -0.03 5.81; Si -3.17 -1.74 -4.77; Ni 3.64 1.35 4.65; Ni 3.54 -1.35 5.03; Si 0.11 3.12 -5.74; Ni 0.96 4.60 4.65; Si 0.11 -3.37 -5.74; Si -0.61 3.22 5.81; Si -0.61 -3.28 5.81; Ni 1.06 1.17 -6.51; Ni 1.06 -4.60 5.03; Ni -1.57 -2.07 -6.51; Ni 0.98 -1.49 -6.85; Ni -1.50 1.76 -6.85; Si 1.94 -1.67 6.76; Si 4.49 -0.12 -5.74; Si -2.44 1.57 6.75; Si 2.67 1.58 6.76; Si -3.18 -1.67 6.75; Si -5.02 -0.03 5.80; Ni -1.50 -0.38 7.55; Ni -4.05 1.18 -6.51; Ni 3.61 1.76 -6.85; Ni 1.06 0.21 7.89; Si -2.44 -0.19 -7.64; Ni -1.57 4.42 -6.51; Si 2.67 -0.19 -7.64; Ni 0.99 2.87 7.55; Ni 3.62 -0.38 7.55; Ni 0.99 -3.62 7.55; Si 1.93 3.06 -7.64; Ni 0.99 5.01 -6.85; Ni -1.57 -3.04 7.89; Si 1.93 -3.44 -7.65; Si 0.09 1.42 -8.59; Ni -1.57 3.46 7.89; Si -0.60 -1.83 -8.59; Si -0.62 1.51 8.66; Si 0.11 -1.74 8.66; Ni -4.05 0.21 7.89; Ni 1.06 -0.51 -9.36; Si -0.60 4.67 -8.59; Ni -1.47 0.04 -9.75; Ni -1.57 2.74 -9.36; Si 0.11 4.76 8.66; Si -2.45 -0.12 9.63; Si 0.09 -5.08 -8.59; Si 2.66 -0.12 9.63; Si -0.62 -4.98 8.66; Ni -1.57 -3.76 -9.36; Ni -4.05 -0.51 -9.36; Si 1.94 3.13 9.63; Ni 0.96 -3.21 -9.75; Ni 0.96 3.29 -9.74; Si 1.94 -3.37 9.63; Ni 3.64 0.04 -9.75; Ni 0.98 1.18 10.40; Ni -1.49 -2.07 10.40; Si 2.01 1.37 -10.47; Ni 1.06 -1.48 10.74; Si -2.52 -1.88 -10.47; Si 2.59 -1.88 -10.47; Ni -1.57 1.77 10.74; Si -3.10 1.37 -10.47; Ni -4.13 1.18 10.40; Ni -1.49 4.43 10.40; Ni 3.54 1.77 10.74; Si 0.15 -0.16 -11.48; Si -0.62 -0.18 11.53; Ni 1.06 5.01 10.74; Si -0.66 3.08 -11.48; Si 0.11 3.06 11.53; Si -0.66 -3.41 -11.48; Si 0.11 -3.43 11.53; Si 4.49 -0.18 11.53; Si -4.97 -0.16 -11.48; Ni -1.53 1.16 -12.43; Ni 1.02 1.81 -12.43; Ni -1.53 -1.44 -12.43; Ni 1.02 -2.09 -12.43; Si 1.95 1.42 12.48; Si -2.46 -1.83 12.48; Si 2.65 -1.83 12.48; Si -3.16 1.42 12.48; Ni 3.58 1.16 -12.43; Ni 3.58 -1.44 -12.43; Ni 1.02 4.41 -12.43; Ni 0.98 -0.51 13.25; Ni 1.02 -4.69 -12.43; Si 1.90 -0.16 -13.38; Ni -1.49 2.74 13.25; Ni -1.59 0.04 13.64; Si -3.21 -0.16 -13.38; Ni -1.49 -3.76 13.25; Ni -4.13 -0.51 13.25; Si -2.41 3.08 -13.38; Si -2.41 -3.41 -13.38; Ni 1.08 -3.21 13.64; Ni 1.08 3.29 13.64; Ni 3.52 0.04 13.64; Si 0.04 1.37 14.36; Si -0.55 -1.88 14.36; Si -0.55 4.61 14.36; Si 0.04 -5.13 14.36"}, "run_times": ["relaxations with the learned potential PET-MAD, which propose the guest's sites, 3 runs (96 to 160 atoms): 37 to 154 s each on 16 vCPUs (AMD EPYC).", "r²SCAN relaxation, 6 runs (96 to 160 atoms): 96 to 330 s each on 8 vCPUs (AMD EPYC).", "r²SCAN single point, with a search for lower electronic states, in the DFT code, 2 runs (96 atoms): 336 to 448 s each on 8 vCPUs (AMD EPYC).", "PBEsol stresses of the perfect crystal, for its lattice, in the DFT code (8 atoms): 54 s on 16 vCPUs (AMD EPYC).", "PBEsol single point, with a search for lower electronic states, in the DFT code, 2 runs (96 atoms): 165 to 213 s each on 8 vCPUs (AMD EPYC).", "RPBE stresses of the perfect crystal, for its lattice, in the DFT code (8 atoms): 49 s on 16 vCPUs (AMD EPYC).", "RPBE single point, with a search for lower electronic states, in the DFT code, 2 runs (96 atoms): 156 to 259 s each on 8 vCPUs (AMD EPYC).", "r²SCAN single point, with a search for lower electronic states, in the DFT code, 5 runs (160 atoms): 39 to 73 s each on one H200.", "PBEsol single point, with a search for lower electronic states, in the DFT code, 2 runs (160 atoms): 445 to 701 s each on 16 vCPUs (AMD EPYC).", "PBEsol single point, with a search for lower electronic states, in the DFT code, 2 runs (160 atoms): 21 to 27 s each on one H200.", "RPBE single point, with a search for lower electronic states, in the DFT code, 2 runs (160 atoms): 466 to 496 s each on 16 vCPUs (AMD EPYC).", "RPBE single point, with a search for lower electronic states, in the DFT code, 2 runs (160 atoms): 23 to 34 s each on one H200.", "r²SCAN relaxation (160 atoms): 13 s on one H200.", "r²SCAN relaxation, 2 runs (160 atoms): 181 to 303 s each on 16 vCPUs (AMD EPYC, Intel Xeon)."]}